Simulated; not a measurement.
{"formula": "La2Ni3Si2", "space_group": "P2_1/c", "property": "relaxed structure and formation energy", "method": {"name": "r²SCAN", "program": "dft", "known_error": "On alloys and other crystals with few anions or none in our tests, it missed measured formation enthalpies by 0.05 eV per atom and volumes by 1.5% on average. Its competing phases and elements may have used one too. Put on one zero, their energies agreed within 0.13 meV per atom in nine of ten, but about one magnetic run in fifty ended in another state."}, "notes": ["A learned potential took the relaxation's first steps, and DFT finished it. No distortion of lower symmetry was looked for, except any that an order of spins or orbitals brings, so the crystal may be unstable against one.", "The hull is built from a list of measured and predicted phases of these elements, in the same method. Most of those were relaxed by a learned potential and then loosely by DFT, which in a few left the potential's cell as it was.", "In our tests the cohesive energies of 22 transition metals missed by 0.4 eV per atom on average, and a compound carries its elements' errors in proportion.", "The states at the Fermi level are averaged over about 0.1 eV.", "A label such as La1 counts that element's sites, in the structure's order.", "The formation energy is relative to double hcp La, ferromagnetic fcc Ni and diamond Si.", "Our list of phases has no other structure of this formula, so none was compared."], "structure": {"cell": {"a": 6.828, "b": 6.246, "c": 12.18, "beta": 91.49}, "sites": [["La", "4e", 0.0026, 0.1636, 0.3596], ["La", "4e", 0.331, 0.1371, 0.0875], ["Ni", "4e", 0.342, 0.0489, 0.8008], ["Ni", "4e", 0.3424, 0.6562, 0.7782], ["Ni", "4e", 0.3461, 0.5967, 0.98], ["Si", "4e", 0.1319, 0.6705, 0.3941], ["Si", "4e", 0.4974, 0.6366, 0.1491]], "relaxed_in": "r²SCAN", "before_relaxation": {"source": "a measured one from the Crystallography Open Database", "space_group": "P2_1/c", "cell": {"a": 6.879, "b": 6.217, "c": 12.214, "beta": 90.92}, "sites": [["La", "4e", 0.0013, 0.1563, 0.3574], ["La", "4e", 0.3263, 0.1369, 0.0857], ["Ni", "4e", 0.3379, 0.0522, 0.8], ["Ni", "4e", 0.3402, 0.6557, 0.7792], ["Ni", "4e", 0.3433, 0.599, 0.9807], ["Si", "4e", 0.1248, 0.665, 0.3972], ["Si", "4e", 0.4959, 0.6367, 0.1483]]}}, "values": {"formation_energy_eV_per_atom": -0.71, "energy_above_hull_meV_per_atom": 0, "cohesive_energy_eV_per_atom": 5.16, "band_gap_eV": 0.0, "states_at_fermi_level_per_eV_per_atom": 0.55, "unenhanced_sommerfeld_coefficient_mJ_per_K2_per_mol_of_atoms": 1.3, "density_g_per_cm3": 6.52, "volume_Å3_per_atom": 18.55, "magnetic_order": "none", "dimensions_of_bonding": 3, "is_polar": false, "nearest_neighbours_Å": {"Ni–Si": 2.29, "La–Ni": 2.83}, "neighbours": {"La1": "6 Ni at 3.03 to 3.30 Å, 6 Si at 3.20 to 3.42 Å and 7 La at 3.74 to 4.11 Å", "La2": "8 Ni at 2.83 to 3.62 Å, 7 Si at 3.18 to 3.67 Å and 3 La (1 at 3.61, 1 at 3.74 and 1 at 3.80 Å)", "Ni1": "3 Si (1 at 2.31, 1 at 2.32 and 1 at 2.45 Å), 2 Ni at 2.47 and 2.48 Å and 5 La at 2.83 to 3.54 Å", "Ni2": "3 Si (1 at 2.30 and 2 at 2.31 Å), 3 Ni (1 at 2.47 and 2 at 2.48 Å) and 4 La at 2.96 to 3.24 Å", "Ni3": "3 Si (2 at 2.29 and 1 at 2.41 Å), 2 Ni at 2.46 and 2.48 Å and 4 La at 2.90 to 3.18 Å", "Si1": "3 Ni (1 at 2.29 and 2 at 2.31 Å) and 6 La at 3.18 to 3.33 Å [1 more La at 3.67 Å]", "Si2": "6 Ni at 2.29 to 2.45 Å and 6 La at 3.39 to 3.44 Å"}, "shortest_distances_of_other_pairs_Å": {"Si–Si": 3.83}, "lowest_mixture_of_other_formulas": [{"formula": "LaNi2Si", "space_group": "R-3m", "share_of_atoms": 0.571, "formation_energy_eV_per_atom": -0.661}, {"formula": "LaNiSi", "space_group": "P2_13", "share_of_atoms": 0.429, "formation_energy_eV_per_atom": -0.76, "structure_is_from": "Alexandria"}], "energy_above_that_mixture_meV_per_atom": -6}, "measured": ["Measured at an unlisted temperature: a = 6.879 Å, b = 6.217 Å, c = 12.214 Å and β = 90.92° (Pani et al., CrystEngComm, 2022; COD 7245811). The relaxed volume is 0.6% smaller. In the measured cell, the relaxed fractional coordinates put every atom within 0.08 Å of its measured place.", "Measured: volume 18.65 Å³/atom (293 K, diffraction)."], "notes_on_the_results": {"notes": ["The relaxed crystal is itself among the listed phases, and the Materials Project or the COD lists a sample in its space group.", "No lower state came from starting with parallel or opposed spins."]}, "run_times": {"relaxation_and_ground_state": ["The learned potential PET-OMat, first guess at the structure, which DFT may not use (28 atoms): 10 s on 4 vCPUs (AMD EPYC).", "r²SCAN single point, 5 runs: from 10 s (28 atoms, 18 k-points, spin-polarised) to 62 s (56 atoms, 32 k-points, spin-polarised, light settings) on 16 vCPUs, summing to 3.4 min.", "r²SCAN single point, 3 runs (28 atoms, 64 k-points, spin-polarised, light settings): 4 s each on one H100 GPU, summing to 12 s.", "r²SCAN single point, 4 runs (28 atoms, 64 k-points, light settings): from 44 s to 2.1 min (spin-polarised) on 4 vCPUs, summing to 5.9 min.", "r²SCAN relaxation (28 atoms, 72 k-points, 6 steps): 47 s on 16 vCPUs (Intel Xeon).", "r²SCAN single point with band energies (28 atoms, 100 k-points, bands at 149 k-points): 72 s on 16 vCPUs (AMD EPYC).", "Together these used 1.8 vCPU-hours and 12 s of an H100."]}}